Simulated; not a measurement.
{"formula": "AgMg2GaS4", "space_group": "I-42m", "property": "vacancy", "of": {"defect": "S vacancy", "charge": 0}, "method": {"name": "r²SCAN supercell, relaxed in a fixed cell", "program": "dft", "known_error": "In 25 pure metals the vacancy's energy was 0.3 eV from the measured one on average and up to 1.1 eV off, and five vacancies other than O's in compounds with a gap were 0.2 to 1.1 eV too low; no alloy or metallic compound was checked, and of magnetic compounds only two oxides, whose O vacancies were 0.3 and 0.9 eV too high."}, "notes": ["It is in a supercell of 64 atoms that repeats every 11.5 Å.", "In the compound the chemical potential of S is at most its element's, and wherever it is lower, the vacancy costs less by as much.", "Only the neutral defect was calculated, though in a crystal with a gap a charged one may cost less.", "The remaining notes are on the crystal's structure and ground state.", "r²SCAN puts Cu's and Ag's filled d levels too high, so such a compound's gap is typically 0.6 to 1.1 eV too narrow, and can close."], "values": {"formation_energy_with_its_atom_put_in_its_element_eV": 3.34, "the_same_with_no_atom_moved_eV": 4.29, "element_as": "orthorhombic S₈ (space group Fddd)", "change_of_net_moment_muB": 0.0}, "structure": {"cell": {"a": 5.737, "c": 10.749}, "sites": [["Ag", "2a", 0, 0, 0], ["Mg", "4d", 0, 0.5, 0.25], ["Ga", "2b", 0, 0, 0.5], ["S", "8i", 0.2285, 0.2285, 0.3763]], "relaxed_in": "r²SCAN", "starting_structure": "a calculated one from the Alexandria database"}, "ground_state": {"method": "r²SCAN", "program": "dft", "energy_above_hull_meV_per_atom": 12, "magnetic_order": "none"}, "notes_on_the_results": {"notes": ["Relaxing moves the nearest atoms: 1 Ga by 0.30 Å inwards; 2 Mg by 0.08 Å inwards; 1 Ag by 1.21 Å inwards. The distances that shorten by 0.4 Å or more, to under 3.6 Å, are 1 Ag–Ga from 4.06 to 2.60 Å and 2 Ag–Mg from 3.93 to 3.05 Å.", "The crystal's gap in r²SCAN is 2.62 eV, and the vacancy leaves no level deep in it, and no free electrons or holes. Its filled levels lie in the valence band or near it, so any electrons that it frees lie that low, which doesn't rule out a deep donor.", "A learned potential (PET-OMat) gave DFT its first guess, and found no other low minimum by pushing the atoms around this vacancy. From the undistorted crystal, DFT reached the same energy."]}, "run_times": {"this_property": ["The learned potential PET-OMat, relaxations of a supercell with a vacancy (63 atoms, 1 defect position): 65 s on 16 vCPUs (AMD EPYC).", "r²SCAN relaxation in a fixed cell, 3 runs (9 k-points): from 28 s (64 atoms, 5 steps) to 47 s (63 atoms, 10 steps) on 16 vCPUs (AMD EPYC), summing to 1.8 min.", "r²SCAN single point, 6 runs (63 atoms): from 17 s (9 k-points) to 41 s (9 k-points, spin-polarised) on 16 vCPUs (AMD EPYC), summing to 3.2 min.", "r²SCAN single point, 2 runs (8 atoms): 7 s (72 k-points) and 9 s (128 k-points) on 4 vCPUs (AMD EPYC).", "Together these used 99 vCPU-minutes.", "Its runs, timed or not, include those on the perfect crystal, but not any shared ones behind its element's energy."]}}